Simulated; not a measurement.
{"formula": "Zr3Co4Ge2Si2", "space_group": "Immm", "property": "magnetic moments under pressure", "method": {"name": "r²SCAN, from cells of slightly less and more volume with the shape and atoms relaxed, at 0 K", "program": "dft", "known_error": "In our tests of r²SCAN on three strongly magnetic metals, the net moment's fall with pressure was within 12% of the measured one in two of them, but three times too small in YFe₂, and in 29 crystals whose d ln m/d ln V was 1 or more, another meta-GGA found no magnetic order in half, and typically differed by a factor of two in the rest."}, "notes": ["The remaining notes are on the crystal's structure and ground state.", "r²SCAN can give a metal moments that are too large, or that the real one lacks, and can choose the wrong order."], "caution": "The crystal's structure or ground state is in some doubt; see the notes after the results.", "structure": {"cell": {"a": 3.844, "b": 6.45, "c": 12.881}, "sites": [["Zr", "2a", 0, 0, 0], ["Zr", "4j", 0.5, 0, 0.37], ["Co", "8l", 0, 0.3028, 0.3202], ["Ge", "4h", 0, 0.2012, 0.5], ["Si", "4i", 0, 0, 0.2162]], "relaxed_in": "r²SCAN", "starting_structure": "a calculated one from the Open Quantum Materials Database"}, "values": {"log_moment_slope_with_log_volume": 2.83, "hydrostatic_bulk_modulus_GPa": 162}, "ground_state": {"method": "r²SCAN", "program": "dft", "energy_above_hull_meV_per_atom": 0, "magnetic_order": "antiferromagnetic"}, "notes_on_the_results": {"notes": ["With 2% less and more volume (steps of 0.02 in ln V), and the shape and atoms relaxed, in the same magnetic order, the pressure changes by +3.37 and −3.09 GPa, which is a bulk modulus of 162 GPa. Each 1% of volume changes a by 0.36%, b by 0.32% and c by 0.33%.", "The integral of the spin density's size, which is 0.46 μB per atom, changes by −5.84% when squeezed and by +5.48% when stretched, so d ln m/d ln V is 2.83.", "The remaining notes are on the crystal's structure and ground state.", "In its magnetic order, a distortion shifts atoms by up to 0.01 Å, which is averaged out in the structure that is given."]}, "run_times": {"this_property": ["r²SCAN relaxation in a fixed cell, 7 runs (22 atoms, 300 k-points, spin-polarised): from 45 s (2 steps) to 2.3 min (4 steps) on 16 vCPUs, summing to 9.4 min."]}}